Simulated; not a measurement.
{"formula": "Ca3Sc2HfAs6", "space_group": "C2/m", "property": "optical response and colour of a metal", "method": {"name": "r²SCAN", "program": "dft", "known_error": "In our tests on 21 metals, its reflectance near 633 nm missed the measured one by 4 percentage points in the median, but by 19 to 28 in copper, TiN and AuAl₂, and in an earlier test by 38 in VN."}, "notes": ["The spectrum is that of independent particles, without local fields or spin–orbit coupling. The free electrons' damping isn't calculated, but taken as 0.1 eV. The transitions between bands are smeared by 0.1 eV, and their lifetimes, which would smooth peaks and dips, are left out.", "A reflectance is a flat surface's at normal incidence, and the colour is that of its mirror reflection in daylight. They and ε are means over polarisations. The film is free-standing and has that mean ε, and the sunlight is AM1.5G. The sphere is far smaller than the wavelength, and a value for a range is a mean over photon energy. The dip is the lowest clear local minimum from 390 to 750 nm, and its place is only rough.", "The lowest plasmon is taken as the first energy at which ε₁ rises through zero with an ε₂ under 2, or under 5 if that zero is sharp. The strongest peak of energy loss can lie far higher. Over 8 eV ε₁ often grazes zero, so the plasmon can be many eV wide, and another zero could have counted. Its energy hasn't been tested against measurement."], "structure": {"cell": {"a": 6.888, "b": 11.917, "c": 7.144, "beta": 108.72}, "sites": [["Ca", "2a", 0, 0, 0], ["Ca", "4g", 0, 0.3321, 0], ["Sc", "4h", 0, 0.1665, 0.5], ["Hf", "2d", 0, 0.5, 0.5], ["As", "4i", 0.245, 0, 0.7227], ["As", "8j", 0.2388, 0.3353, 0.7225]], "relaxed_in": "r²SCAN", "starting_structure": "a calculated one from the Alexandria database"}, "values": {"unscreened_plasma_energy_of_free_electrons_eV": 3.22, "least_unscreened_plasma_energy_over_polarisations_eV": 2.5, "polarisation_of_plasmon_and_onset": "in the direction in which the crystal conducts best", "lowest_plasmon_eV": 16.33, "interband_onset_eV": null, "reflectance_percent": {"450 nm": 30, "550 nm": 36, "633 nm": 37, "650 nm": 37}, "permittivity_at_633_nm": {"ε1": 3.6, "ε2": 9.8}, "dip_in_reflectance": {"wavelength_nm": 400, "reflectance_percent": 25}, "interband_ε2": {"0.5 eV": 9.4, "0.75 eV": 20, "1 eV": 14, "1.25 eV": 6.9, "1.5 eV": 11, "2 eV": 9.6, "3 eV": 5.2, "5 eV": 9.6}, "colour_CIELAB": {"L*": 67, "a*": -3, "b*": 8, "C*": 8}, "sunlight_absorbed_by_an_opaque_piece_percent": 60, "daylight_through_a_10_nm_film_percent": 43, "width_of_hyperbolic_range_eV": 0.0, "absorption_of_a_small_sphere_in_water_um2_per_um3": {"400 to 700 nm": 20, "700 to 1350 nm": 9.4}, "mean_interband_ε2_from_800_to_2500_nm": 13}, "ground_state": {"method": "r²SCAN", "program": "dft", "energy_above_hull_meV_per_atom": 64, "magnetic_order": "none"}, "notes_on_the_results": {"notes": ["The free electrons' plasma energy is 3.22 eV (3.5 along a, 3.5 along b and 2.5 perpendicular to the ab plane). The plasmon is given for light polarised in the direction in which the crystal conducts best. That polarisation's ε₁ first rises through zero at 1.24 eV, but with an ε₂ of 6.4 that is too damped to count as a plasmon. The lowest zero that is sharp, or has little loss, is the plasmon at 16.33 eV.", "Up to 8 eV, the mean ε₂ of the transitions between bands has local peaks of 20 at 0.8 eV, 12 at 1.6 eV, 9.6 at 5.0 eV and 6.5 at 7.7 eV. For light polarised in the direction in which the crystal conducts best, the ε₂ of the transitions between bands is already over 1 at 0.3 eV, the lowest energy that is looked at, so no onset is given. A clear window, in which it stays under 1 just above the plasmon, is looked for only where the plasmon lies under 5 eV.", "At 633 nm, depending on the polarisation, the reflectance runs from 35 to 38%, a contrast of 3 points.", "Between 0.5 and 5 eV, a small sphere of it in water absorbs with its most prominent peak at 2.75 eV, where its cross-section for each volume is 27 μm² per μm³ and ε is 0.47 + 6.3i for the polarisation that absorbs most. By 5 eV that cross-section has risen further, to 43. The sphere's plasmon needs ε₁ near −3.5 and a small ε₂.", "From 5.33 eV to 6.40 eV, ε₁ is negative for one polarisation and positive for another, and that is the widest of several such stretches. But to count as hyperbolic it has to be larger in size than ε₂ in both, and no such range is 0.05 eV wide. Within that stretch it comes nearest at 5.80 eV, where ε is −1.2 + 6.5i along a and 1.1 + 7.5i perpendicular to the ab plane."]}, "run_times": {"this_property": ["r²SCAN single point with independent-particle optics (12 atoms, 240 k-points, 193 bands, k·p interpolation between the k-points): 1.9 min on 16 vCPUs (Intel Xeon)."]}}